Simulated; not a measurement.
{"material": "amorphous Si₁O₁.₂₂N₀.₅₂ on InGaAs₂", "family": "amorphous insulators on silicon, germanium and other cubic channels", "design": {"channel": "InGaAs2", "host": "Si", "guest": null, "share": 0.2, "nitrogen": 0.3}, "what": "one periodic stack of amorphous Si₁O₁.₂₂N₀.₅₂ and InGaAs₂(001), with two interfaces", "formula": "Ga24In24As40N36O82Si62", "method": "A stack is periodic, with two abrupt interfaces on InGaAs₂(001), and has no native oxide, interlayer, hydrogen or fixed charge. Both of the channel's faces end in Ga and In. The insulator has just enough extra anions to take the electrons of the faces' cut bonds. The channel is an unstrained, ordered cell of eight atoms, and not a random alloy. The insulator was melted and quenched between the faces by the learned potential PET-MAD, with every mass set to 25 u, under restraints that keep the channel whole, its back bonds free of anions, the anions apart and the film unpolarised. Then r²SCAN relaxed it for up to about eight steps at one k-point, with the channel's inner planes held, and lined up the two sides by the potentials at their atoms. The insulator's edges are medians over 6 cells of the glass alone, which PET-MAD quenched and r²SCAN relaxed. They are from PBE0 with 1/ε∞ of exact exchange, in one snapshot of PET-MAD's zero-point and 300 K vibrations. The channel's edges are HSE06's at r²SCAN's lattice, with the valence edge raised as spin–orbit coupling raises r²SCAN's. The code is our DFT code, but for the channel's lattice and spin–orbit shift and the glass's ε∞, which are VASP's.", "check_against_measurements": {"summary": "This method failed its check, against internal photoemission from one group on 12 channels and photoemission from seven groups on silicon. Between channels, a change in the insulator's conduction edge over the channel's valence edge was 0.68 eV off (root mean square), where 0.5 was allowed and predicting no change gives 0.70. A change of insulator was 0.69 eV off for electrons, against 0.64, and 0.87 for holes, against 0.92. Without silica, both were about twice as far off as predicting no change. Against internal photoemission, the conduction edges of insulators other than silica lay 0.5 eV too low on silicon, on average, and 0.5 eV too high on germanium. Barriers for holes were 0.7 eV too high on average, and Al₂O₃'s and HfO₂'s on silicon 0.9 to 2.3 eV too high. Nine of the alloy channels weren't compared, SiGe among them. The channel's gap, which the barrier for electrons subtracts, is unchecked, as are the density, the permittivity and the bonds.", "properties": {}}, "caveats": ["The potential feels no long-range field, and it sets where the ions near the interface end up, and so the interface's dipole. Melting eight pairs again in r²SCAN moved their mean barriers by up to 0.7 eV, and the standard errors leave that out.", "A stack has a gap if r²SCAN gives it over 0.3 eV at its one k-point. The others are averaged in, and the mean is unsound if they are the majority.", "By our own rule, a cell is partly crystallised if its cations' strongest Bragg peak is over half a perfect crystal's. Glassy ones have 0.15 to 0.4 of it, and some lie between.", "The hybrid's gaps of these glasses can miss those of real films by about 2 eV either way. Silica's is 9.9 eV against a measured 8.9 (Afanas'ev and Stesmans, 2000)."], "this_stack": {"electron_barrier_ev": 3.473, "hole_barrier_ev": 2.579, "r2scan_gap_at_one_k_point_ev": 0.763}, "mean_of_all_stacks": {"electron_barrier_ev": 3.582, "hole_barrier_ev": 2.473, "percent_with_a_gap": 60.0}, "partly_crystallised": false, "strongest_bragg_peak_of_the_cations": 0.177, "mean_atom_of_the_channel_faces": {"bonds_to_insulator_anions": 1.625, "bonds_to_insulator_cations": 0.188, "bonds_along_the_face": 0.0, "share_with_under_four_bonds": 0.375}, "largest_force_left_ev_angstrom": 0.995, "quench_ps": 13.8, "structure_from_learned_potential": {"lattice_angstrom": [[11.782, 0.0, 0.0], [0.0, 11.782, 0.0], [0.0, 0.0, 33.758]], "sites_fractional": [["Ga", 0.0124, 0.9578, 0.4513], ["In", 0.2915, 0.3124, 0.4474], ["Ga", 0.0287, 0.5346, 0.4323], ["In", 0.2579, 0.7723, 0.4229], ["Ga", 0.4563, 0.9957, 0.4178], ["In", 0.7575, 0.2401, 0.4473], ["Ga", 0.5096, 0.511, 0.4376], ["In", 0.7235, 0.7261, 0.4277], ["As", 0.1265, 0.3816, 0.3973], ["As", 0.3832, 0.1654, 0.3904], ["As", 0.1041, 0.8878, 0.3885], ["As", 0.3957, 0.6304, 0.3906], ["As", 0.6252, 0.3687, 0.3985], ["As", 0.8995, 0.1165, 0.4062], ["As", 0.6121, 0.8847, 0.3909], ["As", 0.8902, 0.6343, 0.3906], ["Ga", 0.0046, 0.2514, 0.3536], ["In", 0.2553, 0.0145, 0.349], ["Ga", 0.0029, 0.7549, 0.3463], ["In", 0.2527, 0.5039, 0.3493], ["Ga", 0.5132, 0.2586, 0.3473], ["In", 0.7619, 0.0133, 0.3516], ["Ga", 0.5021, 0.752, 0.3464], ["In", 0.7511, 0.4964, 0.3504], ["As", 0.1151, 0.125, 0.3054], ["As", 0.385, 0.375, 0.3054], ["As", 0.1151, 0.625, 0.3054], ["As", 0.385, 0.875, 0.3054], ["As", 0.6151, 0.125, 0.3054], ["As", 0.885, 0.375, 0.3054], ["As", 0.6151, 0.625, 0.3054], ["As", 0.885, 0.875, 0.3054], ["Ga", 0.0, 0.0, 0.2617], ["In", 0.25, 0.25, 0.2617], ["Ga", 0.0, 0.5, 0.2617], ["In", 0.25, 0.75, 0.2617], ["Ga", 0.5, 0.0, 0.2617], ["In", 0.75, 0.25, 0.2617], ["Ga", 0.5, 0.5, 0.2617], ["In", 0.75, 0.75, 0.2617], ["As", 0.1151, 0.375, 0.2181], ["As", 0.385, 0.125, 0.2181], ["As", 0.1151, 0.875, 0.2181], ["As", 0.385, 0.625, 0.2181], ["As", 0.6151, 0.375, 0.2181], ["As", 0.885, 0.125, 0.2181], ["As", 0.6151, 0.875, 0.2181], ["As", 0.885, 0.625, 0.2181], ["Ga", 0.0, 0.25, 0.1745], ["In", 0.25, 0.0, 0.1745], ["Ga", 0.0, 0.75, 0.1745], ["In", 0.25, 0.5, 0.1745], ["Ga", 0.5, 0.25, 0.1745], ["In", 0.75, 0.0, 0.1745], ["Ga", 0.5, 0.75, 0.1745], ["In", 0.75, 0.5, 0.1745], ["As", 0.1151, 0.125, 0.1309], ["As", 0.385, 0.375, 0.1309], ["As", 0.1151, 0.625, 0.1309], ["As", 0.385, 0.875, 0.1309], ["As", 0.6151, 0.125, 0.1309], ["As", 0.885, 0.375, 0.1309], ["As", 0.6151, 0.625, 0.1309], ["As", 0.885, 0.875, 0.1309], ["Ga", 0.9942, 0.0119, 0.0873], ["In", 0.2407, 0.2551, 0.085], ["Ga", 0.0046, 0.4981, 0.0893], ["In", 0.2374, 0.7657, 0.0871], ["Ga", 0.5086, 0.9896, 0.0864], ["In", 0.7488, 0.2455, 0.0883], ["Ga", 0.4953, 0.5053, 0.0927], ["In", 0.7362, 0.7623, 0.0883], ["As", 0.1082, 0.3859, 0.0376], ["As", 0.3847, 0.1228, 0.0419], ["As", 0.1262, 0.9175, 0.0437], ["As", 0.3663, 0.6094, 0.0535], ["As", 0.606, 0.3826, 0.0476], ["As", 0.871, 0.1268, 0.0402], ["As", 0.6006, 0.861, 0.0379], ["As", 0.9012, 0.6458, 0.0542], ["Ga", 0.9574, 0.2854, 0.0006], ["In", 0.2819, 0.0132, 0.9854], ["Ga", 0.0141, 0.7773, 0.0096], ["In", 0.2489, 0.518, 0.9952], ["Ga", 0.4639, 0.2837, 0.0103], ["In", 0.7774, 0.9534, 0.0009], ["Ga", 0.4302, 0.7199, 0.9979], ["In", 0.7643, 0.511, 0.0229], ["Si", 0.6569, 0.8946, 0.9229], ["Si", 0.6439, 0.6482, 0.5876], ["O", 0.2789, 0.4549, 0.7794], ["O", 0.2167, 0.0357, 0.622], ["N", 0.3507, 0.8019, 0.8668], ["N", 0.7301, 0.9678, 0.5655], ["N", 0.9745, 0.8987, 0.5692], ["N", 0.4248, 0.0676, 0.769], ["N", 0.8951, 0.8295, 0.9794], ["O", 0.7156, 0.3853, 0.7167], ["Si", 0.7891, 0.5159, 0.645], ["N", 0.7024, 0.6173, 0.7956], ["O", 0.9448, 0.6836, 0.7771], ["Si", 0.0324, 0.8291, 0.6094], ["Si", 0.2617, 0.147, 0.5978], ["Si", 0.8926, 0.6354, 0.5809], ["O", 0.1544, 0.8237, 0.9338], ["O", 0.6611, 0.6094, 0.542], ["Si", 0.1137, 0.6341, 0.4958], ["O", 0.8973, 0.7898, 0.8975], ["O", 0.8676, 0.6136, 0.9472], ["O", 0.1924, 0.6228, 0.665], ["Si", 0.3718, 0.5511, 0.7699], ["Si", 0.9503, 0.4565, 0.8605], ["O", 0.14, 0.657, 0.4489], ["Si", 0.3935, 0.0054, 0.5492], ["Si", 0.2431, 0.5072, 0.5536], ["O", 0.4056, 0.195, 0.9148], ["Si", 0.6227, 0.8798, 0.5504], ["Si", 0.2191, 0.6687, 0.6203], ["O", 0.5706, 0.4201, 0.5051], ["N", 0.365, 0.2241, 0.7021], ["O", 0.1592, 0.7311, 0.7552], ["Si", 0.2944, 0.7244, 0.7463], ["Si", 0.0771, 0.3515, 0.7064], ["Si", 0.1893, 0.3512, 0.7818], ["N", 0.7937, 0.7835, 0.8252], ["O", 0.353, 0.0558, 0.5067], ["O", 0.0769, 0.0989, 0.8185], ["N", 0.1371, 0.9087, 0.8589], ["O", 0.0326, 0.8921, 0.7869], ["N", 0.9482, 0.4075, 0.6878], ["Si", 0.2546, 0.0347, 0.4744], ["Si", 0.7124, 0.3083, 0.6044], ["Si", 0.5951, 0.6673, 0.504], ["O", 0.5613, 0.8042, 0.8334], ["O", 0.5538, 0.5706, 0.6116], ["Si", 0.3158, 0.3267, 0.6659], ["Si", 0.3884, 0.3295, 0.9238], ["O", 0.89, 0.4248, 0.9023], ["N", 0.9419, 0.5042, 0.5686], ["N", 0.2725, 0.0141, 0.9222], ["Si", 0.8333, 0.4592, 0.7163], ["Si", 0.3228, 0.9678, 0.7552], ["Si", 0.69, 0.3788, 0.5235], ["Si", 0.6975, 0.2951, 0.7515], ["O", 0.8352, 0.0515, 0.6181], ["Si", 0.0327, 0.7776, 0.7607], ["O", 0.7992, 0.457, 0.5093], ["O", 0.9169, 0.8783, 0.4863], ["O", 0.8522, 0.4088, 0.9792], ["N", 0.3207, 0.8972, 0.5652], ["Si", 0.503, 0.9414, 0.6624], ["Si", 0.475, 0.1454, 0.7258], ["O", 0.042, 0.0229, 0.9192], ["O", 0.9103, 0.1019, 0.5439], ["O", 0.7089, 0.4022, 0.64], ["N", 0.0575, 0.3606, 0.7588], ["Si", 0.2788, 0.53, 0.6839], ["Si", 0.0147, 0.1595, 0.9149], ["N", 0.3002, 0.1254, 0.8451], ["O", 0.9829, 0.7001, 0.6098], ["Si", 0.6611, 0.8409, 0.7163], ["N", 0.7721, 0.6189, 0.6102], ["O", 0.635, 0.8173, 0.7614], ["O", 0.3171, 0.8371, 0.988], ["Si", 0.2328, 0.7456, 0.963], ["N", 0.657, 0.3615, 0.7948], ["Si", 0.1681, 0.1803, 0.8416], ["O", 0.6931, 0.4853, 0.9286], ["N", 0.6233, 0.617, 0.4586], ["Si", 0.4213, 0.5347, 0.6097], ["O", 0.9015, 0.5728, 0.8422], ["Si", 0.8471, 0.752, 0.9411], ["O", 0.3828, 0.9063, 0.645], ["Si", 0.6179, 0.4996, 0.8054], ["O", 0.3744, 0.3481, 0.9721], ["O", 0.8691, 0.4709, 0.7627], ["Si", 0.477, 0.8658, 0.8664], ["Si", 0.1514, 0.9419, 0.9089], ["N", 0.6924, 0.3079, 0.8748], ["Si", 0.2604, 0.8637, 0.8395], ["O", 0.2768, 0.3876, 0.9038], ["O", 0.9184, 0.9662, 0.8479], ["O", 0.2191, 0.1581, 0.4587], ["O", 0.011, 0.2159, 0.9578], ["O", 0.5291, 0.8582, 0.9112], ["Si", 0.2339, 0.1749, 0.7218], ["O", 0.8332, 0.2554, 0.76], ["O", 0.0698, 0.3297, 0.5998], ["O", 0.3568, 0.6582, 0.6158], ["O", 0.2692, 0.9223, 0.7968], ["O", 0.4661, 0.624, 0.5125], ["Si", 0.8672, 0.2317, 0.5397], ["N", 0.9833, 0.311, 0.5246], ["O", 0.0808, 0.4686, 0.8762], ["N", 0.1208, 0.2217, 0.8888], ["Si", 0.9352, 0.4548, 0.5203], ["O", 0.9985, 0.8111, 0.7159], ["O", 0.5964, 0.2061, 0.738], ["Si", 0.8281, 0.4845, 0.9387], ["O", 0.8694, 0.7161, 0.5422], ["Si", 0.8708, 0.0002, 0.5734], ["Si", 0.6391, 0.2569, 0.8302], ["Si", 0.9484, 0.3914, 0.6021], ["Si", 0.1651, 0.3588, 0.8773], ["N", 0.7463, 0.2472, 0.5102], ["O", 0.0767, 0.7468, 0.5199], ["N", 0.1731, 0.8073, 0.6186], ["Si", 0.8434, 0.6534, 0.8087], ["O", 0.7485, 0.1687, 0.8271], ["N", 0.2086, 0.4037, 0.693], ["N", 0.3845, 0.4471, 0.4709], ["O", 0.4976, 0.5159, 0.7826], ["N", 0.782, 0.8805, 0.7007], ["Si", 0.6615, 0.7592, 0.8055], ["O", 0.7104, 0.7732, 0.9389], ["Si", 0.1044, 0.2939, 0.5541], ["N", 0.9271, 0.456, 0.647], ["N", 0.4661, 0.0123, 0.8599], ["Si", 0.6236, 0.4242, 0.8922], ["O", 0.2289, 0.5954, 0.5175], ["N", 0.3329, 0.6406, 0.9586], ["Si", 0.8346, 0.8674, 0.8636], ["O", 0.6076, 0.7816, 0.5853], ["O", 0.6469, 0.373, 0.5691], ["O", 0.132, 0.6844, 0.9901], ["N", 0.0106, 0.5345, 0.4886], ["O", 0.3848, 0.1191, 0.5789], ["O", 0.6564, 0.1834, 0.6119], ["N", 0.375, 0.4578, 0.6517], ["O", 0.1772, 0.5661, 0.5907], ["O", 0.172, 0.1769, 0.5617], ["O", 0.6701, 0.9934, 0.9548], ["Si", 0.4471, 0.4847, 0.515], ["O", 0.6032, 0.981, 0.633], ["O", 0.9695, 0.8936, 0.6471], ["Si", 0.6968, 0.0504, 0.6079], ["O", 0.3477, 0.8464, 0.7333], ["O", 0.3297, 0.94, 0.4445], ["N", 0.3396, 0.6017, 0.7227], ["N", 0.1793, 0.3206, 0.8295], ["O", 0.7881, 0.5676, 0.6905], ["O", 0.1891, 0.3899, 0.5376], ["O", 0.5011, 0.395, 0.9107], ["O", 0.4999, 0.0389, 0.6967], ["O", 0.5997, 0.5053, 0.8539], ["O", 0.1151, 0.2144, 0.7005], ["O", 0.6238, 0.8044, 0.509], ["O", 0.5556, 0.8315, 0.6878], ["O", 0.24, 0.2312, 0.7658], ["N", 0.9131, 0.3417, 0.8315], ["O", 0.1377, 0.9678, 0.4833], ["Si", 0.9593, 0.8152, 0.5263], ["Si", 0.4278, 0.0998, 0.8199], ["Si", 0.278, 0.9115, 0.6106], ["O", 0.3454, 0.6774, 0.789], ["Si", 0.3601, 0.0828, 0.8899], ["Si", 0.9227, 0.3485, 0.7799], ["O", 0.2333, 0.0374, 0.7278], ["O", 0.8932, 0.1783, 0.8918], ["O", 0.2771, 0.2545, 0.6277], ["O", 0.726, 0.9292, 0.8827], ["Si", 0.909, 0.8629, 0.6868], ["N", 0.3841, 0.4781, 0.563], ["Si", 0.0397, 0.9679, 0.8267], ["N", 0.8472, 0.2914, 0.5874], ["O", 0.5127, 0.209, 0.8245], ["O", 0.5274, 0.9757, 0.5454], ["Si", 0.8228, 0.2471, 0.8589]]}, "structure_after_r2scan": {"lattice_angstrom": [[11.782, 0.0, 0.0], [0.0, 11.782, 0.0], [0.0, 0.0, 33.758]], "sites_fractional": [["Ga", 0.02, 0.936, 0.4522], ["In", 0.2966, 0.296, 0.4465], ["Ga", 0.0289, 0.5201, 0.4297], ["In", 0.2565, 0.7574, 0.4204], ["Ga", 0.4603, 0.988, 0.4166], ["In", 0.7637, 0.2258, 0.4448], ["Ga", 0.517, 0.4975, 0.4349], ["In", 0.7276, 0.7213, 0.4295], ["As", 0.13, 0.3687, 0.3966], ["As", 0.3865, 0.1575, 0.389], ["As", 0.1033, 0.8778, 0.3878], ["As", 0.4009, 0.6223, 0.3899], ["As", 0.6313, 0.3582, 0.3965], ["As", 0.9077, 0.1084, 0.404], ["As", 0.6168, 0.8783, 0.3914], ["As", 0.8912, 0.6283, 0.3907], ["Ga", 0.0039, 0.2483, 0.3528], ["In", 0.2522, 0.0108, 0.3494], ["Ga", 0.9985, 0.7496, 0.3457], ["In", 0.2506, 0.5002, 0.3494], ["Ga", 0.5138, 0.2577, 0.3465], ["In", 0.7621, 0.012, 0.3515], ["Ga", 0.5023, 0.7507, 0.3464], ["In", 0.7501, 0.4951, 0.35], ["As", 0.1151, 0.125, 0.3054], ["As", 0.385, 0.375, 0.3054], ["As", 0.1151, 0.625, 0.3054], ["As", 0.385, 0.875, 0.3054], ["As", 0.6151, 0.125, 0.3054], ["As", 0.885, 0.375, 0.3054], ["As", 0.6151, 0.625, 0.3054], ["As", 0.885, 0.875, 0.3054], ["Ga", 0.0, 0.0, 0.2617], ["In", 0.25, 0.25, 0.2617], ["Ga", 0.0, 0.5, 0.2617], ["In", 0.25, 0.75, 0.2617], ["Ga", 0.5, 0.0, 0.2617], ["In", 0.75, 0.25, 0.2617], ["Ga", 0.5, 0.5, 0.2617], ["In", 0.75, 0.75, 0.2617], ["As", 0.1151, 0.375, 0.2181], ["As", 0.385, 0.125, 0.2181], ["As", 0.1151, 0.875, 0.2181], ["As", 0.385, 0.625, 0.2181], ["As", 0.6151, 0.375, 0.2181], ["As", 0.885, 0.125, 0.2181], ["As", 0.6151, 0.875, 0.2181], ["As", 0.885, 0.625, 0.2181], ["Ga", 0.0, 0.25, 0.1745], ["In", 0.25, 0.0, 0.1745], ["Ga", 0.0, 0.75, 0.1745], ["In", 0.25, 0.5, 0.1745], ["Ga", 0.5, 0.25, 0.1745], ["In", 0.75, 0.0, 0.1745], ["Ga", 0.5, 0.75, 0.1745], ["In", 0.75, 0.5, 0.1745], ["As", 0.1151, 0.125, 0.1309], ["As", 0.385, 0.375, 0.1309], ["As", 0.1151, 0.625, 0.1309], ["As", 0.385, 0.875, 0.1309], ["As", 0.6151, 0.125, 0.1309], ["As", 0.885, 0.375, 0.1309], ["As", 0.6151, 0.625, 0.1309], ["As", 0.885, 0.875, 0.1309], ["Ga", 0.9999, 0.0062, 0.0849], ["In", 0.2475, 0.2458, 0.0841], ["Ga", 0.9993, 0.496, 0.087], ["In", 0.247, 0.7563, 0.0857], ["Ga", 0.5173, 0.9856, 0.0866], ["In", 0.7526, 0.2415, 0.086], ["Ga", 0.5042, 0.4938, 0.0902], ["In", 0.7482, 0.7528, 0.0878], ["As", 0.1008, 0.3649, 0.0393], ["As", 0.3876, 0.1037, 0.0415], ["As", 0.1281, 0.8971, 0.0413], ["As", 0.3702, 0.5978, 0.052], ["As", 0.6195, 0.3789, 0.0436], ["As", 0.8704, 0.1104, 0.0382], ["As", 0.6042, 0.8514, 0.0412], ["As", 0.8818, 0.6188, 0.0465], ["Ga", 0.9543, 0.2654, 0.9978], ["In", 0.2969, 0.9715, 0.9853], ["Ga", 0.01, 0.751, 0.0101], ["In", 0.2343, 0.4967, 0.999], ["Ga", 0.4739, 0.2668, 0.0127], ["In", 0.7795, 0.9269, 0.9989], ["Ga", 0.4446, 0.6511, 0.9867], ["In", 0.6902, 0.5661, 0.0044], ["Si", 0.6645, 0.8571, 0.9193], ["Si", 0.6564, 0.6166, 0.5854], ["O", 0.2872, 0.4166, 0.7749], ["O", 0.2251, 0.0044, 0.6167], ["N", 0.361, 0.7628, 0.8619], ["N", 0.7427, 0.9404, 0.5636], ["N", 0.9862, 0.8701, 0.5691], ["N", 0.4336, 0.0309, 0.7664], ["N", 0.9014, 0.8064, 0.9754], ["O", 0.7257, 0.35, 0.7143], ["Si", 0.8009, 0.4837, 0.6432], ["N", 0.7135, 0.5821, 0.7924], ["O", 0.9646, 0.6426, 0.779], ["Si", 0.0441, 0.7986, 0.6092], ["Si", 0.2731, 0.1158, 0.5936], ["Si", 0.9045, 0.6053, 0.5795], ["O", 0.1596, 0.7941, 0.9332], ["O", 0.6757, 0.5786, 0.5398], ["Si", 0.1216, 0.6088, 0.4934], ["O", 0.909, 0.7587, 0.8938], ["O", 0.8807, 0.5842, 0.9433], ["O", 0.2009, 0.5867, 0.6608], ["Si", 0.3757, 0.5176, 0.7674], ["Si", 0.9597, 0.4208, 0.8596], ["O", 0.1424, 0.6382, 0.4464], ["Si", 0.4068, 0.9733, 0.5456], ["Si", 0.2534, 0.4792, 0.5493], ["O", 0.421, 0.1621, 0.9109], ["Si", 0.6382, 0.8502, 0.5483], ["Si", 0.2296, 0.6369, 0.6172], ["O", 0.5825, 0.3939, 0.5026], ["N", 0.3743, 0.1869, 0.6987], ["O", 0.1597, 0.7053, 0.7426], ["Si", 0.2962, 0.6897, 0.7423], ["Si", 0.0875, 0.315, 0.7042], ["Si", 0.1987, 0.3125, 0.7796], ["N", 0.8049, 0.7491, 0.8219], ["O", 0.3708, 0.0239, 0.5021], ["O", 0.0877, 0.0647, 0.8161], ["N", 0.1472, 0.8774, 0.8582], ["O", 0.049, 0.8554, 0.7861], ["N", 0.9592, 0.3736, 0.6853], ["Si", 0.263, 0.0159, 0.473], ["Si", 0.7243, 0.2771, 0.6022], ["Si", 0.6106, 0.639, 0.5023], ["O", 0.5702, 0.7692, 0.8277], ["O", 0.5636, 0.5396, 0.6082], ["Si", 0.3264, 0.2914, 0.6631], ["Si", 0.4007, 0.2955, 0.9227], ["O", 0.9006, 0.3899, 0.9013], ["N", 0.9531, 0.4748, 0.5661], ["N", 0.2841, 0.9813, 0.9207], ["Si", 0.8438, 0.423, 0.7144], ["Si", 0.3312, 0.9309, 0.7531], ["Si", 0.6997, 0.3487, 0.5215], ["Si", 0.7055, 0.2618, 0.7499], ["O", 0.8465, 0.0214, 0.617], ["Si", 0.0375, 0.7434, 0.7593], ["O", 0.8091, 0.427, 0.5066], ["O", 0.9266, 0.8538, 0.4867], ["O", 0.8606, 0.3801, 0.978], ["N", 0.3317, 0.8667, 0.5613], ["Si", 0.5121, 0.9092, 0.6594], ["Si", 0.4848, 0.1099, 0.7238], ["O", 0.0518, 0.9943, 0.9178], ["O", 0.922, 0.0729, 0.5422], ["O", 0.7192, 0.3714, 0.6375], ["N", 0.0665, 0.3216, 0.7563], ["Si", 0.287, 0.4953, 0.6807], ["Si", 0.0237, 0.1311, 0.9145], ["N", 0.3098, 0.0886, 0.8431], ["O", 0.9951, 0.6696, 0.6082], ["Si", 0.6704, 0.8177, 0.712], ["N", 0.7837, 0.5866, 0.6083], ["O", 0.6538, 0.7819, 0.7565], ["O", 0.3344, 0.7973, 0.9829], ["Si", 0.2374, 0.7134, 0.9621], ["N", 0.6619, 0.3291, 0.7924], ["Si", 0.1777, 0.1449, 0.8404], ["O", 0.7053, 0.4555, 0.9266], ["N", 0.6344, 0.5964, 0.4557], ["Si", 0.4313, 0.5027, 0.607], ["O", 0.9063, 0.5358, 0.8417], ["Si", 0.8596, 0.7225, 0.9378], ["O", 0.3913, 0.8778, 0.6417], ["Si", 0.6251, 0.468, 0.8035], ["O", 0.3882, 0.3111, 0.9705], ["O", 0.8803, 0.4349, 0.7605], ["Si", 0.4863, 0.8275, 0.8622], ["Si", 0.1606, 0.9119, 0.9084], ["N", 0.7005, 0.2769, 0.8726], ["Si", 0.2697, 0.8333, 0.8381], ["O", 0.2889, 0.3501, 0.9014], ["O", 0.9256, 0.9343, 0.844], ["O", 0.2264, 0.1415, 0.4604], ["O", 0.0192, 0.1919, 0.9564], ["O", 0.5394, 0.8153, 0.9065], ["Si", 0.2438, 0.1374, 0.7188], ["O", 0.8409, 0.2207, 0.7579], ["O", 0.0823, 0.3003, 0.5953], ["O", 0.3673, 0.6261, 0.613], ["O", 0.2751, 0.8869, 0.7943], ["O", 0.4807, 0.5988, 0.511], ["Si", 0.8783, 0.2023, 0.5369], ["N", 0.9938, 0.2825, 0.521], ["O", 0.0921, 0.4345, 0.8729], ["N", 0.1285, 0.1894, 0.8865], ["Si", 0.9451, 0.4265, 0.5177], ["O", 0.9692, 0.7793, 0.7198], ["O", 0.6053, 0.1724, 0.7355], ["Si", 0.8413, 0.4521, 0.9384], ["O", 0.8814, 0.6877, 0.5411], ["Si", 0.8832, 0.9721, 0.5724], ["Si", 0.6469, 0.2244, 0.8286], ["Si", 0.9607, 0.3608, 0.5993], ["Si", 0.1767, 0.3249, 0.8752], ["N", 0.7567, 0.2183, 0.5076], ["O", 0.0878, 0.7212, 0.518], ["N", 0.1855, 0.7756, 0.6155], ["Si", 0.854, 0.6168, 0.8077], ["O", 0.7567, 0.1368, 0.8254], ["N", 0.2175, 0.3682, 0.689], ["N", 0.3967, 0.4279, 0.4678], ["O", 0.5027, 0.4908, 0.7815], ["N", 0.7781, 0.878, 0.6916], ["Si", 0.6739, 0.7247, 0.8015], ["O", 0.722, 0.7374, 0.9343], ["Si", 0.1165, 0.2654, 0.5498], ["N", 0.938, 0.4221, 0.6445], ["N", 0.4749, 0.9744, 0.857], ["Si", 0.6337, 0.3944, 0.8908], ["O", 0.2391, 0.567, 0.5127], ["N", 0.32, 0.5952, 0.955], ["Si", 0.8436, 0.8347, 0.8604], ["O", 0.6223, 0.7507, 0.5827], ["O", 0.6559, 0.3396, 0.567], ["O", 0.1346, 0.6617, 0.9913], ["N", 0.0176, 0.51, 0.4861], ["O", 0.3961, 0.0881, 0.5744], ["O", 0.669, 0.1525, 0.6104], ["N", 0.384, 0.4238, 0.6483], ["O", 0.1872, 0.5381, 0.586], ["O", 0.1859, 0.149, 0.5569], ["O", 0.6722, 0.9556, 0.9512], ["Si", 0.4596, 0.4595, 0.5124], ["O", 0.6073, 0.9501, 0.6281], ["O", 0.9857, 0.859, 0.6484], ["Si", 0.7079, 0.0192, 0.6067], ["O", 0.3579, 0.8099, 0.7312], ["O", 0.3299, 0.9274, 0.4386], ["N", 0.3467, 0.5672, 0.7195], ["N", 0.1916, 0.2841, 0.8272], ["O", 0.7993, 0.5327, 0.6888], ["O", 0.2001, 0.3618, 0.5323], ["O", 0.5106, 0.3657, 0.9087], ["O", 0.5146, 0.0052, 0.6941], ["O", 0.6101, 0.4741, 0.8518], ["O", 0.1261, 0.1784, 0.6969], ["O", 0.6452, 0.7753, 0.5067], ["O", 0.5641, 0.7979, 0.6839], ["O", 0.2496, 0.1941, 0.7624], ["N", 0.9217, 0.307, 0.8296], ["O", 0.1486, 0.9458, 0.4823], ["Si", 0.9705, 0.7878, 0.5263], ["Si", 0.437, 0.0637, 0.8179], ["Si", 0.2888, 0.8802, 0.6068], ["O", 0.3346, 0.6404, 0.786], ["Si", 0.3715, 0.0486, 0.8883], ["Si", 0.9318, 0.312, 0.7784], ["O", 0.2441, 0.9998, 0.7242], ["O", 0.9015, 0.1456, 0.8907], ["O", 0.2891, 0.221, 0.6242], ["O", 0.7333, 0.8941, 0.879], ["Si", 0.9077, 0.8423, 0.6854], ["N", 0.3937, 0.4499, 0.5595], ["Si", 0.0501, 0.9343, 0.8256], ["N", 0.8584, 0.2624, 0.5842], ["O", 0.5227, 0.1725, 0.8212], ["O", 0.5401, 0.9421, 0.5411], ["Si", 0.8307, 0.214, 0.8579]]}, "definitions": "The barrier for holes is the channel's valence edge less the insulator's, and that for electrons is the insulator's conduction edge less the channel's. By our own rule, the glass's valence edge passes over one filled level for every 20 anions, which in oxides usually puts it 0.2 to 0.7 eV under the highest, and with nitrogen can put it further. Its conduction edge passes over up to as many empty levels that are spread over fewer than ten atoms.", "run_times": ["r²SCAN and HSE06 on the channel's crystal in our DFT code (8 atoms): 279 s on 16 vCPUs (AMD EPYC).", "melt, quench and vibrations of the glass with PET-MAD, 6 runs (118 atoms): 2,823 to 2,901 s each on 4 vCPUs (AMD EPYC).", "r²SCAN relaxation of the glass in our DFT code, 6 runs (118 atoms): 81 to 374 s each on 16 vCPUs (AMD EPYC, Intel Xeon).", "levels of the glass in our DFT code, once with HSE06 and twice with dielectric-dependent PBE0, 6 runs (118 atoms): 159 to 203 s each on 16 vCPUs (AMD EPYC).", "melt and quench of the insulator on the channel with PET-MAD, 10 runs (268 atoms): 665 to 4,477 s each on 16 vCPUs (AMD EPYC, Intel Xeon).", "r²SCAN relaxation of the stack in our DFT code, 10 runs (268 atoms): 229 to 863 s each on 16 vCPUs (AMD EPYC, Intel Xeon)."]}